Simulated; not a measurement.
{"title": "Selective deposition: binding and first reactions of hexyne [3-hexyne] on bare Pt(111)", "notation": "A star marks what is bound to the surface.", "series": [{"series": "Selective deposition: hexyne [3-hexyne] on each surface", "what_changes": "the surface"}, {"series": "Selective deposition: each inhibitor on bare Pt(111)", "what_changes": "the inhibitor"}], "method": {"slab": "The slab was cut from the bulk crystal, with 4 atomic layers. The lowest 2 are held at the bulk's places. For this record DFT relaxed all but the 32 held atoms of the slab's 64 (Pt₆₄), in a periodic cell of 11.10 by 11.10 Å at 120° (1.07 nm²) that is 30 Å high.", "dft": "Plane-wave PAW DFT, with a cutoff of 570 eV (around which the plane waves fade out), a 3×3 mesh of k-points centred on Γ, Gaussian smearing of 0.2 eV and a dipole correction. Each gas is one molecule in a box, at the same cutoff. Structures were converged on r²SCAN+rVV10's own forces, to 0.03 eV/Å unless a doubt says otherwise, by our optimiser, in which a learned potential only chooses the next point. Each energy is then a single point with a search for lower electronic states, magnetic ones included. The values in optB88-vdW, rev-vdW-DF2 and RPBE are such single points on r²SCAN+rVV10's structures, and not those methods' own minima or saddles. RPBE has no dispersion term, so can put a state that dispersion binds, as it does a large adsorbed molecule, far too high.", "search_for_poses": "Poses of the whole molecule were proposed by the learned potential PET-MAD-S 1.6.0 and another learned potential, from 240 starts and by brief heating. DFT relaxed 5 of the lowest. The bound state is the lowest that stayed whole, of those and of the reactions' own starts, and a lower one may exist.", "search_for_reactions": "The sorts of reaction were chosen by rule, from the molecule's groups and the face's sites. Each was searched with the potential PET-MAD (PET-MAD-S 1.6, learned from r²SCAN without spin), with D3(BJ) added, from many docked starts at a few sites of each kind and from the lowest poses, by climbing from half-made bonds and by driving them. DFT followed the likeliest paths of the likeliest sorts, going by their tops and by how firmly their products are held. A product is its own path's, and a lower one may lie at another site. A saddle has a negative curvature in DFT, and was followed down on both sides. No barrier was searched for between the gas, the bound state and a path's own start. A lower path, or another reaction altogether, may exist.", "warnings": "The optimiser's points go through the program's interface for dynamics, which can warn of a trajectory's energy whenever the search jumps to an unrelated structure. A real change of electronic state at a given structure shows against its single point, and is then listed as a doubt.", "states": "All of these are r²SCAN+rVV10's, unless a key names another method. An atom's number is its place in the cell, and a bonded neighbour is any atom within about 1.3 times the sum of the covalent radii, which at a saddle can be a mere contact. Energies count from the surface before the step, with any arriving gas far away. An imaginary wavenumber is from DFT's curvature along a direction that the optimiser's model gave, so its size is a lower limit. Where a molecule has no bound empty level, its LUMO is a state of its box. A d band's centre is taken from 10 eV below the Fermi level to 5 eV above. The dipole is the whole cell's, and is positive where its positive end is on top. Lists of vibrations hold the other atoms still, and so can give a smaller imaginary one. Positions are those of the molecule and the atoms that hold it, with the vacuum along +z."}, "known_errors": ["This method's transition states missed our check against measurements: r²SCAN+rVV10 put 18 of 19, mostly of small molecules on silicon and metals, lower against the gas than experiments do, and was off by 0.38 eV on average (76% of their mean size, or 3.7 decades in a rate at 250 °C), and rev-vdW-DF2 by 0.30 eV (59%). A second check judged r²SCAN+rVV10's mean errors by pass marks that we fixed beforehand. Its measurements are mostly of small molecules, and its desorptions mostly of weakly bound ones, near 200 K. The 55 free-energy barriers to desorption from metals were 22% off, mostly too high, which passes, but is no better than guessing one value for all (rev-vdW-DF2 was 30% off, mostly too low, and misses). Without Au and Ag r²SCAN+rVV10's error is 32%, which would miss. The 31 on bare oxides and graphite were 18% off, which passes (rev-vdW-DF2 was 29% off, and misses). The 20 prefactors of desorption were 1.5 decades off, mostly too high, which only just passes, but is no better than guessing one value for all. The 16 free-energy barriers to a first reaction on metals were 26% off, mostly too low, which misses (rev-vdW-DF2 was 26% off, mostly too low, and misses). The 14 free-energy barriers to a layer's decomposition on metals were 51% off, mostly too high, which misses, and is no better than guessing one value for all (rev-vdW-DF2 was 50% off, and misses). The worst was four times too high, in a perfect layer that left its fragments no free site, and 3 more layers gave no value. The 10 chances that a precursor reacts at a collision were 4.2 decades off, too high in 8, which misses, and is no better than guessing one value for all (rev-vdW-DF2 was 4.0 decades off, too high in 8, and misses). About half of those references are our estimates from the dose that saturates a face, whereas the calculation is for its best site. The 12 chances that H₂ or CH₄ reacts at a collision with a metal were 1.6 decades off, too high in 12, which passes (rev-vdW-DF2 was 1.0 decades off, too high in 10, and passes). The 43 full layers' densities were 27% off, which misses. On metals the outcome was right for 42 of 43 molecules that react on heating, and 18 of 27 that leave whole, which misses. Another 5 of its slowest cases hadn't ended. No rate was checked for a precursor of Mo, Ru or Hf, on a native oxide, or for any precursor on a layer.", "In r²SCAN+rVV10, 39 bound states moved by 0.02 eV on average (1% of the binding), and by 0.2 eV at most. The tops of 34 fastest reactions moved by 0.11 eV (11% of the barrier): four were lower by 0.1 to 0.5 eV, and three were higher, the worst by 0.8 and 1.2 eV. Once a slower reaction's top fell by 0.5 eV, which made it the fastest. Both searches share their potentials and their rules for sites, so they can miss the same path.", "Outside the rates, energies are electronic ones, extrapolated to no smearing, with no zero-point, thermal or entropy terms and no spin–orbit coupling. They hold for this slab and coverage, and the slab's size wasn't varied for this case.", "The face is one ideal slab, without steps, defects or impurities other than any that its description names, and it carries one such molecule in each cell.", "These are calculated steps on ideal slabs, and no forecast of whether or where a film grows, even where the methods agree. A rule that we built on such steps called 22 of 50 published cases of selective deposition rightly (44%), where always saying “no selectivity” gets 25."], "doubts": ["Some of these results are doubtful; see the notes after them."], "binding": {"value": {"quantity": "adsorption energy, which is negative where it binds. With its sign turned it's the barrier to desorption, if none lies in the way of adsorption", "eV": {"r²SCAN+rVV10": -3.26, "optB88-vdW": -2.79, "rev-vdW-DF2": -2.85, "RPBE": -1.31}, "agreement": "The slab's 3 methods with dispersion agree on the sign, and span 0.47 eV, or 14% of r²SCAN+rVV10's value. RPBE, without dispersion, has the same sign as r²SCAN+rVV10."}, "relaxed_poses_above_the_lowest_in_r²SCAN+rVV10_eV": "0.00, 0.03, 0.04, 0.06, 0.08. These are the relaxations' own energies, before any search for a lower magnetic state.", "held_by": "4 bonds between its C and the face's Pt", "shortest_distances_Å": {"its C to the face's Pt": 2.01}, "its_most_stretched_bond": "C–C, by 16%", "states": {"the surface alone": {"bonded_neighbours_Å": {"Pt49": "9 Pt at 2.78 to 2.79", "Pt50": "9 Pt at 2.78 to 2.79"}, "bader_charges_e": {"Pt49": -0.05, "Pt50": -0.05}, "work_function_eV": 5.82, "d_band_centres_from_the_fermi_level_eV": {"Pt49": -2.43, "Pt50": -2.42}, "dipole_e_Å": 0.0}, "the free molecule": {"bonded_neighbours_Å": {"C65": "H73 1.09, H71 1.09, H72 1.09, C66 1.53", "C67": "C68 1.21, C66 1.45", "C68": "C67 1.21, C69 1.45"}, "bader_charges_e": {"C65": 0.06, "C67": -0.21, "C68": -0.21}, "homo_lumo_gap_eV": {"r²SCAN+rVV10": 5.93}}, "the bound molecule": {"bonded_neighbours_Å": {"Pt49": "C67 2.01, 9 Pt at 2.74 to 2.89", "Pt50": "C68 2.01, 9 Pt at 2.74 to 2.89", "C65": "H72 1.09, H71 1.09, H73 1.09, C66 1.53", "C67": "C68 1.40, C66 1.50, Pt49 2.01, Pt54 2.20", "C68": "C67 1.40, C69 1.50, Pt50 2.01, Pt54 2.21"}, "bader_charges_e": {"Pt49": 0.07, "Pt50": 0.07, "C65": 0.04, "C67": -0.14, "C68": -0.14, "sum over the atoms from the gas": 0.02}, "work_function_eV": 4.78, "dipole_e_Å": 0.6}}, "vibrations": {"method": "r²SCAN+rVV10, harmonic, with imaginary wavenumbers written as negative", "moving_atoms": "C6H10", "zero_point_energy_less_the_reactants_eV": 0.02, "wavenumbers_per_cm": [3108, 3105, 3095, 3092, 3029, 3024, 3018, 3015, 2971, 2967, 1491, 1482, 1482, 1474, 1458, 1436, 1406, 1385, 1382, 1302, 1299, 1260, 1259, 1119, 1096, 1086, 1053, 1039, 995, 933, 858, 802, 768, 640, 543, 507, 381, 324, 306, 220, 205, 192, 191, 141, 91, 79, 60, 24]}, "positions_Å": "Pt49 0.06 6.38 12.89; Pt50 -1.38 8.88 12.89; Pt54 1.49 8.87 12.98; C65 0.43 5.88 16.35; C66 1.29 6.92 15.62; C67 0.56 7.52 14.46; C68 -0.14 8.74 14.46; C69 -0.31 9.67 15.62; C70 -1.62 9.41 16.36; H71 -0.52 6.31 16.68; H72 0.96 5.50 17.22; H73 0.20 5.05 15.68; H74 2.21 6.44 15.26; H75 1.59 7.72 16.31; H76 0.55 9.55 16.30; H77 -0.29 10.71 15.27; H78 -2.47 9.61 15.71; H79 -1.69 10.06 17.24; H80 -1.69 8.37 16.69"}, "reactions": [{"sort": "scission of one of its C–H bonds", "equation": "hexyne → C₆H₉* + H*, by C–H scission", "reacting_bonds": {"where_the_path's_search_began": "at a C bonded to one C and three H, with the molecule's H brought to a Pt atom bonded to nine Pt, and its C to a Pt atom bonded to nine Pt", "bonds_to_break": ["C70–H80"], "pairs_that_the_search_drew_together": ["H80–Pt62", "C70–Pt50"]}, "outcome": "One saddle was found on the path. The product has a lower form, which a learned potential found and DFT relaxed, and the way to it wasn't calculated. The reaction energy is that form's.", "doubts": ["Some of these results are doubtful; see the notes after them."], "values": [{"quantity": "barrier, from the bound molecule to the highest saddle", "eV": {"r²SCAN+rVV10": 0.84, "optB88-vdW": 1.02, "rev-vdW-DF2": 0.89, "RPBE": 1.13}, "agreement": "The slab's 3 methods with dispersion span 0.18 eV, or 21% of r²SCAN+rVV10's value."}, {"quantity": "energy of the highest saddle, from the reactants apart", "eV": {"r²SCAN+rVV10": -2.42, "optB88-vdW": -1.77, "rev-vdW-DF2": -1.95, "RPBE": -0.18}, "agreement": "The slab's 3 methods with dispersion agree on the sign, and span 0.65 eV, or 27% of r²SCAN+rVV10's value. RPBE, without dispersion, has the same sign as r²SCAN+rVV10."}, {"quantity": "reaction energy with all the products on the surface, from the reactants apart", "eV": {"r²SCAN+rVV10": -3.31, "optB88-vdW": -2.6, "rev-vdW-DF2": -2.77, "RPBE": -0.99}, "agreement": "The slab's 3 methods with dispersion agree on the sign, and span 0.71 eV, or 21% of r²SCAN+rVV10's value. RPBE, without dispersion, has the same sign as r²SCAN+rVV10."}], "states": [{"state": "the path's start", "is": "a minimum", "energy_eV": -3.2, "lengths_Å": {"C70–H80": 1.1, "H80–Pt62": 2.65, "C70–Pt50": 3.55}, "bonded_neighbours_Å": {"Pt50": "C67 2.16, C68 2.23, 9 Pt at 2.78 to 2.93", "Pt62": "9 Pt at 2.71 to 2.86", "C70": "H78 1.09, H79 1.09, H80 1.10, C69 1.53", "H80": "C70 1.10"}, "bader_charges_e": {"Pt50": 0.07, "Pt62": -0.05, "C70": 0.04, "H80": 0.01, "sum over the atoms from the gas": 0.03}, "work_function_eV": 4.73, "dipole_e_Å": 0.63, "other_bonds_since_the_reactants": "Pt49–C67, Pt50–C67, Pt50–C68 and Pt61–C68 formed"}, {"state": "the saddle", "is": "a saddle", "energy_eV": -2.42, "lengths_Å": {"C70–H80": 1.53, "H80–Pt62": 1.63, "C70–Pt50": 3.45}, "imaginary_wavenumber_per_cm": 935, "bonded_neighbours_Å": {"Pt50": "C68 2.17, C67 2.19, 9 Pt at 2.77 to 2.93", "Pt62": "H80 1.63, C70 2.22, 9 Pt at 2.75 to 2.91", "C70": "H78 1.09, H79 1.09, C69 1.52, Pt62 2.22", "H80": "Pt62 1.63"}, "bader_charges_e": {"Pt50": 0.06, "Pt62": 0.05, "C70": -0.1, "H80": 0.1, "sum over the atoms from the gas": 0.11}, "work_function_eV": 4.49, "dipole_e_Å": 0.78, "other_bonds_since_the_reactants": "Pt49–C67, Pt50–C67, Pt50–C68 and Pt61–C68 formed"}, {"state": "the path's end", "is": "a minimum", "energy_eV": -3.14, "lengths_Å": {"C70–H80": 2.6, "H80–Pt62": 2.03, "C70–Pt50": 3.29}, "bonded_neighbours_Å": {"Pt50": "C68 2.18, C67 2.20, 9 Pt at 2.78 to 2.91", "Pt62": "C70 2.07, 9 Pt at 2.72 to 2.97", "C70": "H79 1.09, H78 1.09, C69 1.52, Pt62 2.07", "H80": "Pt57 1.76, Pt58 1.79"}, "bader_charges_e": {"Pt50": 0.07, "Pt62": 0.12, "C70": -0.04, "H80": -0.05, "sum over the atoms from the gas": -0.05}, "work_function_eV": 4.67, "dipole_e_Å": 0.67, "other_bonds_since_the_reactants": "Pt49–C67, Pt50–C67, Pt50–C68, Pt57–H80, Pt58–H80, Pt61–C68 and Pt62–C70 formed"}, {"state": "the settled product", "bonded_neighbours_Å": {"Pt50": "C68 2.17, C67 2.19, 9 Pt at 2.74 to 2.92", "Pt62": "C70 2.06, 9 Pt at 2.71 to 2.91", "C70": "H79 1.09, H78 1.09, C69 1.53, Pt62 2.06", "H80": "Pt56 1.85, Pt55 1.85, Pt60 1.86"}, "bader_charges_e": {"Pt50": 0.07, "Pt62": 0.09, "C70": -0.04, "H80": -0.07}, "work_function_eV": 4.68, "dipole_e_Å": 0.66}], "vibrations_at_its_top": {"method": "r²SCAN+rVV10, harmonic, with imaginary wavenumbers written as negative", "moving_atoms": "C6H10Pt", "zero_point_energy_less_the_reactants_eV": -0.14, "wavenumbers_per_cm": [3104, 3091, 3088, 3040, 3031, 3029, 3015, 2988, 2978, 1930, 1491, 1480, 1458, 1440, 1432, 1399, 1382, 1310, 1305, 1258, 1232, 1178, 1119, 1099, 1094, 1050, 1009, 962, 907, 873, 801, 735, 642, 583, 522, 438, 392, 345, 302, 247, 205, 204, 181, 141, 109, 104, 95, 74, 70, 50, -937]}, "positions_Å": {"the saddle": "Pt49 0.06 6.40 12.89; Pt50 -1.31 8.86 12.96; Pt61 -2.75 6.38 12.86; Pt62 -4.18 8.91 12.92; C65 0.38 6.43 16.49; C66 0.19 7.70 15.67; C67 -0.66 7.42 14.47; C68 -2.06 7.44 14.42; C69 -3.02 7.80 15.52; C70 -4.00 8.90 15.13; H71 -0.58 6.01 16.80; H72 0.97 6.64 17.39; H73 0.90 5.67 15.90; H74 1.16 8.10 15.35; H75 -0.29 8.49 16.27; H76 -3.56 6.89 15.79; H77 -2.47 8.13 16.41; H78 -3.56 9.90 15.16; H79 -4.87 8.91 15.79; H80 -5.09 8.42 14.18", "the settled product": "Pt49 0.04 6.39 12.89; Pt50 -1.35 8.85 12.95; Pt55 0.03 11.22 12.83; Pt56 -1.41 13.67 12.84; Pt60 -4.12 4.04 12.83; Pt61 -2.77 6.39 12.86; Pt62 -4.23 8.87 12.96; C65 0.40 6.41 16.47; C66 0.17 7.70 15.67; C67 -0.68 7.42 14.47; C68 -2.08 7.44 14.43; C69 -3.07 7.82 15.49; C70 -4.07 8.88 15.02; H71 -0.55 5.96 16.77; H72 0.98 6.63 17.37; H73 0.95 5.69 15.86; H74 1.13 8.12 15.36; H75 -0.33 8.45 16.29; H76 -3.60 6.90 15.77; H77 -2.54 8.17 16.39; H78 -3.71 9.88 15.27; H79 -5.06 8.73 15.44; H80 0.00 12.85 13.70"}, "notes_on_the_results": {"doubts": ["The program warned of the electronic state or energy of the surface before the step (unconfirmed nonmagnetic state).", "The program warned of the electronic state or energy of the path's start (unconfirmed nonmagnetic state).", "The program warned of the electronic state or energy of the saddle (unconfirmed nonmagnetic state).", "The program warned of the electronic state or energy of the path's end (unconfirmed nonmagnetic state).", "The program warned of the electronic state or energy of the settled product (unconfirmed nonmagnetic state)."]}}], "rates": {"about": "Rates are by transition-state theory, from each named method's energies on r²SCAN+rVV10's structures, with a value for each temperature. The spread is the range of the methods' logarithms. rev-vdW-DF2 and optB88-vdW are close kin, so their agreement shows little. Gases are ideal, with their translation, rigid rotation, symmetry number and spin. Calculated vibrations are r²SCAN+rVV10's harmonic ones, of the whole molecule and of the surface's light atoms that it engages. A small imaginary one counts as real, and any under 50 cm⁻¹ is raised to that. Every site is taken to cover 0.2 nm², to match the calculated one, to ignore its neighbours and to trap each molecule that strikes it while it's empty. Desorption follows from that by detailed balance. “At once” marks a constant over kT/h, about 10¹³ s⁻¹, where this theory fails and no spread is given. A reaction's rate is how fast an unreacted site is converted for good, if that were its only reaction. A product can fall back until its by-product leaves, or until a further step uses it up, which is assumed to take a second. Only the time that a site spends unreacted is counted, so a rate can exceed that step's. An H atom that splits off an arriving molecule on a metal is assumed not to return. The rate includes the wait for a molecule, so it can't exceed the collisions, and methods that all reach that limit may still differ on the barrier. Tunnelling, other conformers and a weakly bound molecule's free gliding are left out, so the spread isn't the whole error. These are single steps on an ideal face, and not rates of growth.", "celsius": [150, 250, 350, 450], "gas_pressure_Pa": 10, "log10_collisions_with_a_site_per_second": [4.5, 4.4, 4.4, 4.3], "the_whole_molecule": {"vibrations": "calculated", "entropy_of_adsorption_J_per_mol_K_at_250_C_and_1_bar": -205, "desorption": {"log10_prefactor_per_second_at_250_C": 18.9, "arrhenius_activation_energy_eV_at_250_C": {"r²SCAN+rVV10": 3.21, "rev-vdW-DF2": 2.79, "optB88-vdW": 2.73}, "log10_rate_constant_per_second": {"r²SCAN+rVV10": [-19.3, -12.0, -7.1, -3.5], "rev-vdW-DF2": [-14.4, -8.0, -3.7, -0.6], "optB88-vdW": [-13.7, -7.5, -3.3, -0.2], "spread": [5.6, 4.5, 3.8, 3.3]}}, "log10_share_of_sites_taken_if_it_did_not_react": {"r²SCAN+rVV10": [0.0, 0.0, 0.0, 0.0], "rev-vdW-DF2": [0.0, 0.0, 0.0, 0.0], "optB88-vdW": [0.0, 0.0, 0.0, 0.0], "spread": [0.0, 0.0, 0.0, 0.0]}}, "reactions": [{"equation": "hexyne → C₆H₉* + H*, by C–H scission", "note": "By r²SCAN+rVV10 at 150 °C its H could return within a second, so its rate holds only if that H is carried off.", "vibrations": "calculated", "over_its_transition_state_from_the_bound_molecule": {"log10_prefactor_per_second_at_250_C": 12.7, "arrhenius_activation_energy_eV_at_250_C": {"r²SCAN+rVV10": 0.71, "rev-vdW-DF2": 0.76, "optB88-vdW": 0.89}, "log10_rate_constant_per_second": {"r²SCAN+rVV10": [4.2, 5.9, 7.0, 7.8], "rev-vdW-DF2": [3.6, 5.4, 6.6, 7.4], "optB88-vdW": [2.1, 4.1, 5.5, 6.5], "spread": [2.1, 1.8, 1.5, 1.3]}}, "log10_reverse_rate_constant_per_second": {"r²SCAN+rVV10": [2.7, 4.8, 6.3, 7.3], "rev-vdW-DF2": [3.6, 5.6, 6.9, 7.8], "optB88-vdW": [3.3, 5.3, 6.7, 7.6], "spread": [0.9, 0.8, 0.6, 0.5]}, "log10_chance_that_a_colliding_molecule_reacts_before_it_leaves": {"r²SCAN+rVV10": [0.0, 0.0, 0.0, 0.0], "rev-vdW-DF2": [0.0, 0.0, 0.0, 0.0], "optB88-vdW": [0.0, 0.0, 0.0, 0.0], "spread": [0.0, 0.0, 0.0, 0.0]}, "log10_rate_per_site_per_second": {"r²SCAN+rVV10": [4.0, 4.4, 4.4, 4.3], "rev-vdW-DF2": [3.6, 4.4, 4.4, 4.3], "optB88-vdW": [2.1, 3.9, 4.3, 4.3], "spread": [1.9, 0.5, 0.1, 0.0]}}]}, "notes_on_the_results": {"doubts": ["The program warned of the electronic state or energy of the surface alone (unconfirmed nonmagnetic state).", "The program warned of the electronic state or energy of the bound molecule (unconfirmed nonmagnetic state)."]}, "run_times": ["placing of the adsorbate's starts, by geometry alone: 4 s on 4 vCPUs (Intel Xeon).", "relaxations with a learned potential, and not DFT, 2 runs (80 atoms): 1 to 22 s each on one shared H100.", "anneals by molecular dynamics, and relaxations with a learned potential, and not DFT, 2 runs (80 atoms): 10 to 29 s each on one shared H100.", "search for poses with the learned potential PET-MAD-S 1.6.0 and D3 (80 atoms): 831 s on 16 vCPUs (AMD EPYC).", "r²SCAN+rVV10 relaxation, with the learned potential PET-MAD choosing the steps, 7 runs (64 to 80 atoms): 144 to 1,612 s each on 16 vCPUs (AMD EPYC, Intel Xeon).", "r²SCAN+rVV10 single point, with a search for lower electronic states, 6 runs (64 to 80 atoms): 2,358 to 5,928 s each on 16 vCPUs (AMD EPYC, Intel Xeon).", "r²SCAN+rVV10 relaxation of a molecule in the DFT code, with the learned potential PET-MAD choosing the steps (16 atoms): 31 s on 8 vCPUs (AMD EPYC).", "r²SCAN+rVV10 single point of a molecule in the DFT code, with a search for lower electronic states (16 atoms): 34 s on 8 vCPUs (AMD EPYC).", "search for the step's paths with the learned potential PET-MAD and D3(BJ) (80 atoms): 1,965 s on 32 vCPUs (AMD EPYC).", "r²SCAN+rVV10 search for saddles and their ends in the DFT code, with the learned potential PET-MAD choosing the steps (80 atoms): 4,712 s on 32 vCPUs (Intel Xeon).", "rev-vdW-DF2 single point, with a search for lower electronic states, 3 runs (64 to 80 atoms): 351 to 1,483 s each on 16 vCPUs (AMD EPYC, Intel Xeon).", "optB88-vdW single point, with a search for lower electronic states, 3 runs (64 to 80 atoms): 359 to 2,638 s each on 16 vCPUs (AMD EPYC, Intel Xeon).", "RPBE single point, with a search for lower electronic states, 3 runs (64 to 80 atoms): 391 to 791 s each on 16 vCPUs (AMD EPYC, Intel Xeon).", "rev-vdW-DF2 single point of a molecule in the DFT code, with a search for lower electronic states (16 atoms): 38 s on 8 vCPUs (Intel Xeon).", "optB88-vdW single point of a molecule in the DFT code, with a search for lower electronic states (16 atoms): 37 s on 8 vCPUs (Intel Xeon).", "RPBE single point of a molecule in the DFT code, with a search for lower electronic states (16 atoms): 22 s on 8 vCPUs (Intel Xeon).", "rev-vdW-DF2 single points on 3 structures in the DFT code, with a search for lower electronic states (80 atoms): 1,917 s on 16 vCPUs (Intel Xeon).", "optB88-vdW single points on 3 structures in the DFT code, with a search for lower electronic states (80 atoms): 1,702 s on 16 vCPUs (AMD EPYC).", "RPBE single points on 3 structures in the DFT code, with a search for lower electronic states (80 atoms): 4,290 s on 16 vCPUs (Intel Xeon).", "r²SCAN+rVV10 force constants by finite differences in the DFT code, 13 runs (64 to 80 atoms): 317 to 3,970 s each on 16 vCPUs (AMD EPYC, Intel Xeon).", "r²SCAN+rVV10 force constants by finite differences in the DFT code (16 atoms): 535 s on 8 vCPUs (AMD EPYC)."]}